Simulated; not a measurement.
{"formula": "MnAl2", "space_group": "Cmmm", "property": "altermagnetism and spin splitting", "method": {"name": "r²SCAN", "program": "dft", "known_error": "Its classing of a given order agreed with a second analysis for all 137 antiferromagnets in our tests, so it is as sure as the calculated order and structure."}, "notes": ["In the calculated order, spins are opposed in all of the Mn–Mn pairs at 2.91 Å and in none at 3.69 Å. The real crystal's pattern can be another.", "The remaining notes are on the crystal's structure and ground state.", "r²SCAN can give a metal moments that are too large, or that the real one lacks, and can choose the wrong order.", "r²SCAN's large moments on Mn made several metals' volumes over 5% too large in our tests."], "structure": {"cell": {"a": 3.89, "b": 11.697, "c": 3.777}, "sites": [["Mn", "4i", 0, 0.3425, 0], ["Al", "2a", 0, 0, 0], ["Al", "2c", 0.5, 0, 0.5], ["Al", "4j", 0, 0.1732, 0.5]], "relaxed_in": "r²SCAN", "starting_structure": "a calculated one from the Alexandria database"}, "values": {"is_altermagnet": false, "largest_spin_moment_within_a_sphere_μB": 3.15}, "ground_state": {"method": "r²SCAN", "program": "dft", "energy_above_hull_meV_per_atom": 11, "magnetic_order": "antiferromagnetic"}, "notes_on_the_results": {"notes": ["It isn't an altermagnet, since a translation takes one spin's atoms to the other's, which makes the two spins' bands the same at every k-point. None of the orders that were searched is one."]}}